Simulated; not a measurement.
{"formula": "CoAs2O4", "space_group": "P4_2/m", "property": "band gap", "method": {"name": "HSE06, without phonons or spin–orbit coupling", "program": "dft", "known_error": "In our tests on 44 magnetic insulators of 3d metals, HSE06 missed the measured gap, mostly an edge of absorption, by 0.7 eV on average, and was usually too wide."}, "notes": ["Excitations within a partly filled d shell can absorb light far below this gap.", "The remaining notes are on the crystal's structure and ground state.", "r²SCAN+U can choose the wrong magnetic order, or give one to a crystal that really has none.", "With a U, an order of the d orbitals can distort a crystal far more than it really does."], "values": {"band_gap_eV": 3.79, "gap_type": "direct", "valence_top_at": "Γ", "conduction_bottom_at": "Γ", "least_direct_gap_eV": 3.79, "sizes_of_the_largest_moments_within_atomic_spheres_μB": {"Co": 2.61}}, "structure": {"cell": {"a": 8.382, "c": 5.649}, "sites": [["Co", "4i", 0, 0.5, 0.2468], ["As", "4j", 0.1705, 0.1851, 0], ["As", "4j", 0.3266, 0.6897, 0], ["O", "4j", 0.1387, 0.39, 0], ["O", "4j", 0.3615, 0.8932, 0], ["O", "8k", 0.1815, 0.6859, 0.2492]], "relaxed_in": "r²SCAN+U (U = 2.3 eV on Co)", "starting_structure": "a calculated one from the Materials Project"}, "ground_state": {"method": "r²SCAN+U", "program": "dft", "energy_above_hull_meV_per_atom": 0, "band_gap_eV": 3.0, "magnetic_order": "antiferromagnetic"}, "notes_on_the_results": {"notes": ["The remaining notes are on the crystal's structure and ground state.", "The crystal's structure is within 0.1 Å of space group P4_2/mbc.", "The crystal's relaxation began in space group P4_2/mbc with 28 atoms in the primitive cell, and didn't keep that symmetry."]}, "run_times": {"this_property": ["HSE06 single point with band energies (28 atoms, 16 k-points, bands at 1 k-point, spin-polarised): 81 s on 16 vCPUs (AMD EPYC)."]}}